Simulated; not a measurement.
{"formula": "AuScSnSeS2", "space_group": "Cmcm", "property": "refractive index and optical absorption", "method": {"name": "r²SCAN by independent particles, moved to HSE06's gap, without excitons, local fields, phonons or spin–orbit coupling", "program": "dft", "known_error": "In our tests on 54 crystals with direct gaps over 1.2 eV, it missed the refractive index measured below the gap by 3% on average, while Abbe numbers were about a quarter too high, and absorption near the edge was often only half the measured."}, "caution": "Some of these results are doubtful; see the notes after them.", "values": {"refractive_index_at_long_wavelengths": 3.39, "electronic_permittivity": 11.5, "refractive_index_at_589_nm": 4.58, "refractive_index_at_589_nm_by_polarisation": {"along a": 4.62, "along b": 5.21, "along c": 3.89}, "birefringence_at_long_wavelengths": 0.289, "birefringence_at_589_nm": 1.323, "abbe_number": null, "onset_of_direct_absorption_at_1_per_μm_eV": 1.77, "onset_above_band_gap_eV": 1.03, "onset_of_direct_absorption_at_10_per_μm_eV": 1.9, "direct_absorption_at_589_nm_per_μm": 24, "efficiency_of_an_ideal_solar_cell_0.5_μm_thick_by_direct_absorption_percent": 8.3}, "structure": {"cell": {"a": 3.881, "b": 14.082, "c": 10.241}, "sites": [["Au", "4c", 0, 0.3474, 0.25], ["Sc", "4a", 0, 0, 0], ["Sn", "4c", 0, 0.6922, 0.25], ["Se", "4c", 0, 0.0521, 0.25], ["S", "8f", 0, 0.3757, 0.0234]], "relaxed_in": "r²SCAN", "starting_structure": "a calculated one from the Open Quantum Materials Database"}, "ground_state": {"method": "r²SCAN", "program": "dft", "energy_above_hull_meV_per_atom": 82, "magnetic_order": "none"}, "notes_on_the_results": {"notes": ["Every transition is moved up by 0.46 eV, which makes the least direct gap 1.75 eV, as in HSE06. The band gap in HSE06 is 0.75 eV, and without phonons nothing is absorbed between the two.", "The transition across r²SCAN's least direct gap, at Γ, is allowed: its Kane energy 2|p|²/m is 3.00 eV, as a mean over polarisations (0.00 along a, 9.0 along b and 0.00 along c).", "The polarisations' onsets lie close together: their spread, from where one reaches 1 per μm to where all do, is 0.08 eV.", "Up to 9 eV, the mean ε₂, smoothed by 0.1 eV, has peaks of 14 at 2.4 eV and 14 at 4.2 eV.", "Light of 589 nm lies above the direct gap, so the index there is the real part of a complex one, which we haven't tested and which can change fast with the wavelength. The mean index doesn't rise from 656 nm to 486, where it is 4.68 and 3.51, so it has no Abbe number.", "Sunlight (AM1.5G) offers 57.9 mA/cm² above the band gap of 0.75 eV, of which a film 500 nm thick on a mirror, with no reflection at its front, absorbs 20.4 by direct transitions. With only the radiative loss of a perfect absorber with that gap, a film's efficiency would be 8.3%. With so indirect a gap a real film also absorbs with a phonon's help, as silicon does, and could be far more efficient.", "Spin–orbit coupling, which is left out, narrows the least direct gap by 0.08 eV, and may move the onsets by as much.", "The onsets share the error of HSE06's gap. In our tests on 27 semiconductors to which it gave under 1 eV, HSE06 missed the measured gap by 0.2 eV on average.", "The remaining notes are on the crystal's structure and ground state.", "In r²SCAN, a gap as narrow as this crystal's is often half the real one, or less."]}, "run_times": {"this_property": ["HSE06 single point with band energies (12 atoms, 81 k-points, bands at 7 k-points): 35 s on 16 vCPUs (AMD EPYC).", "r²SCAN single point with independent-particle optics (12 atoms, 120 k-points, 60-point k-mesh for the optics, 135 bands, k·p interpolation between the k-points): 85 s on 4 vCPUs (AMD EPYC).", "r²SCAN single point with independent-particle optics (12 atoms, 120 k-points, 1 k-point for the optics, 28 empty bands): 31 s on 4 vCPUs (AMD EPYC).", "Together these used 17 vCPU-minutes."]}}